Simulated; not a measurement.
{"formula": "Ni2Si", "space_group": "P-62m", "property": "optical response and colour of a metal", "method": {"name": "r²SCAN", "program": "dft", "known_error": "In our tests on 21 metals, its reflectance near 633 nm missed the measured one by 4 percentage points in the median, but by 19 to 28 in copper, TiN and AuAl₂, and in an earlier test by 38 in VN."}, "notes": ["The spectrum is that of independent particles, without local fields or spin–orbit coupling. The free electrons' damping isn't calculated, but taken as 0.1 eV. The transitions between bands are smeared by 0.1 eV, and their lifetimes, which would smooth peaks and dips, are left out.", "A reflectance is a flat surface's at normal incidence, and the colour is that of its mirror reflection in daylight. They and ε are means over polarisations. The film is free-standing and has that mean ε, and the sunlight is AM1.5G. The sphere is far smaller than the wavelength, and a value for a range is a mean over photon energy.", "The lowest plasmon is taken as the first energy at which ε₁ rises through zero with an ε₂ under 2, or under 5 if that zero is sharp. The strongest peak of energy loss can lie far higher. Over 8 eV ε₁ often grazes zero, so the plasmon can be many eV wide, and another zero could have counted. Its energy hasn't been tested against measurement."], "values": {"unscreened_plasma_energy_of_free_electrons_eV": 4.06, "least_unscreened_plasma_energy_over_polarisations_eV": 3.64, "polarisation_of_plasmon_and_onset": "along c", "lowest_plasmon_eV": 18.48, "interband_onset_eV": null, "reflectance_percent": {"450 nm": 46, "550 nm": 51, "633 nm": 57, "650 nm": 57}, "permittivity_at_633_nm": {"ε1": -2.9, "ε2": 21}, "interband_ε2": {"0.5 eV": 30, "0.75 eV": 38, "1 eV": 41, "1.25 eV": 27, "1.5 eV": 23, "2 eV": 20, "3 eV": 9.1, "5 eV": 8.9}, "plasmonic_quality_−ε1/ε2_at_633_nm": 0.14, "colour_CIELAB": {"L*": 77, "a*": 3, "b*": 7, "C*": 7}, "sunlight_absorbed_by_an_opaque_piece_percent": 44, "daylight_through_a_10_nm_film_percent": 28, "width_of_hyperbolic_range_eV": 0.0, "absorption_of_a_small_sphere_in_water_um2_per_um3": {"400 to 700 nm": 19, "700 to 1350 nm": 5.3}, "mean_interband_ε2_from_800_to_2500_nm": 33}, "measured": ["Measured on Ni2Si (Pnma): plasma energy 2.4 eV (optical)."], "structure": {"cell": {"a": 6.357, "c": 2.757}, "sites": [["Ni", "3f", 0.3764, 0, 0], ["Ni", "3g", 0.714, 0, 0.5], ["Si", "1a", 0, 0, 0], ["Si", "2d", "1/3", "2/3", 0.5]], "relaxed_in": "r²SCAN", "starting_structure": "a calculated one from the Open Quantum Materials Database"}, "ground_state": {"method": "r²SCAN", "program": "dft", "energy_above_hull_meV_per_atom": 0, "magnetic_order": "none"}, "notes_on_the_results": {"notes": ["The DFT code found the electrons' ground state again for the spectrum, with its own PAW datasets, at the structure that an earlier build had relaxed. The spectrum's ε₁ includes, at each photon energy, the part from the empty bands above those that are summed, and from the atoms' cores where their datasets allow that.", "The free electrons' plasma energy is 4.06 eV (3.6 across c and 4.8 along c). The plasmon is given for light polarised along c, where the crystal conducts best. That polarisation's ε₁ first rises through zero at 1.08 eV, but with an ε₂ of 10 that is too damped to count as a plasmon. The lowest zero that is sharp, or has little loss, is the plasmon at 18.48 eV.", "Up to 8 eV, the mean ε₂ of the transitions between bands has local peaks of 52 at 0.9 eV and 10 at 6.5 eV. For light polarised along c, the ε₂ of the transitions between bands is already over 1 at 0.3 eV, the lowest energy that is looked at, so no onset is given. A clear window, in which it stays under 1 just above the plasmon, is looked for only where the plasmon lies under 5 eV.", "At 633 nm, by axis, ε is −4.6 + 20i across c and 0.37 + 22i along c. Depending on the polarisation, it reflects 59% across c and 55% along c, a contrast of 3 points by the unrounded values.", "Between 0.5 and 5 eV, a small sphere of it in water absorbs with its most prominent peak at 3.68 eV, where its cross-section for each volume is 32 μm² per μm³ and ε is 2.2 + 6.8i. The sphere's plasmon needs ε₁ near −3.5 and a small ε₂.", "From 1.08 eV to 1.97 eV, ε₁ is negative for one polarisation and positive for another, and that is the widest of several such stretches. But to count as hyperbolic it has to be larger in size than ε₂ in both, and no such range is 0.05 eV wide. Within that stretch it comes nearest at 1.24 eV, where ε is −9.3 + 37i across c and 6.5 + 11i along c.", "ε₁ only grazes zero at the plasmon of 18.48 eV, so a small change in ε₁ would remove that crossing. At energies just above the plasmon it stays under 0.01, and it turns negative again at 18.55 eV. Its widest positive stretch after that is from 20.24 eV to the spectrum's end, at 24.00 eV."]}, "run_times": {"this_property": ["r²SCAN single point with independent-particle optics (9 atoms, 784 k-points, 64 empty bands, k·p interpolation between the k-points): 31 s on 16 vCPUs (Intel Xeon)."]}}